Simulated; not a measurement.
{"formula": "NiRuGe", "space_group": "Cm", "property": "Mössbauer parameters", "of": {"nucleus": "99Ru"}, "method": {"name": "r²SCAN", "program": "dft", "known_error": "In our tests its isomer shifts missed 11 measured ones by 0.06 mm/s on average, of a range of 1.9."}, "notes": ["The parameters are for atoms at rest. Velocities are for the γ ray of 89.4 keV. The coupling is eQVzz, for the excited level's tabulated quadrupole moment Q of +231 mb (Stone, IAEA, INDC(NDS)-0833, 2021). A site's number counts its element's sites in the structure's order.", "The isomer shift is against Ru metal, from the density at the nucleus by a straight line that is fitted to the measured shifts of 11 sites. Four of those are complex ions, which we calculated in salts of our own choice. We haven't compared this nucleus's calculated couplings with measured ones."], "values": {"sites": {"Ru1": {"isomer_shift_mm_per_s": -0.51, "quadrupole_coupling_mm_per_s": 0.26, "Vzz_1e21_V_per_m2": 3.39, "asymmetry": 0.21, "Vzz_axis": "at 57° to its shortest bond (to Ge)"}, "Ru2": {"isomer_shift_mm_per_s": -0.48, "quadrupole_coupling_mm_per_s": 0.36, "Vzz_1e21_V_per_m2": 4.65, "asymmetry": 0.76, "Vzz_axis": "at 88° to its shortest bond (to Ge)"}}, "mean_isomer_shift_mm_per_s": -0.5}, "structure": {"cell": {"a": 7.813, "b": 3.848, "c": 5.159, "beta": 99.07}, "sites": [["Ni", "2a", 0, 0, 0], ["Ni", "2a", 0.3192, 0, 0.1571], ["Ru", "2a", 0.3625, 0, 0.6746], ["Ru", "2a", 0.6434, 0, 0.3679], ["Ge", "2a", 0.6801, 0, 0.8831], ["Ge", "2a", 0.9717, 0, 0.4552]], "relaxed_in": "r²SCAN", "starting_structure": "a calculated one from the Alexandria database"}, "ground_state": {"method": "r²SCAN", "program": "dft", "energy_above_hull_meV_per_atom": 88, "magnetic_order": "none"}, "notes_on_the_results": {"notes": ["By Löwdin's projections, Ru1's d orbitals hold 7.49 electrons, and dxy + dx²−y² − (dxz + dyz)/2 − dz² is +0.01, with z along the axis of Vzz; Ru2's d orbitals hold 7.52 electrons, and dxy + dx²−y² − (dxz + dyz)/2 − dz² is +0.09, with z along the axis of Vzz. These counts move charge from anions to cations, so they compare only between sites with like neighbours, and to about 0.03 electron. A positive imbalance makes Vzz more positive, but uneven p orbitals, which aren't counted, often outweigh it."]}, "run_times": {"this_property": ["r²SCAN single point with electric field gradients, 2 runs (6 atoms): 52 s (2,688 k-points) and 95 s (5,184 k-points) on 16 vCPUs (Intel Xeon).", "r²SCAN single point (6 atoms, 1,280 k-points): 1.9 min on 4 vCPUs (Intel Xeon).", "Together these used 47 vCPU-minutes."]}}